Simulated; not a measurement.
{"series": "O between the atoms in AlP, at each charge, as a scatterer of heat", "what_changes": "the charge", "about": "These values are gathered from the members' own records, and the series may have further members that aren't given here. A pair of members is compared in the methods that have both. The methods disagree on it if two put it in opposite orders, each by more than any stated margin, and it's otherwise too close to tell if one is within that margin. Signs are counted likewise. A percentage is null where the mean size is within the margin. Agreement between methods doesn't show that they're right.", "quantities": [{"quantity": "the thermal resistivity that 1e20 defects per cm³ add at 300 K, in m K/kW", "methods_and_checks": ["Each value is from VASP's force constants in that method, our T-matrix for one defect, and phono3py's Boltzmann equation, with our own sum over the three lowest branches. HSE06 and PBEsol take part of their force constants from r²SCAN, so the three aren't independent. Scattering by free carriers is left out, and for dopants that give them the measured added resistivity is typically four times r²SCAN's. For other impurities r²SCAN's is typically off by a factor of 1.6, either way. Both missed our pass mark of 1.5. Defects nearly always lower the conductivity, so the tally of signs says little here."], "members": [{"member": "a charge of 0", "note": "It's rough in r²SCAN, for a reason that its own record gives.", "r²SCAN": 6.56}, {"member": "a charge of −2", "r²SCAN": 10.5, "HSE06": 10.2, "PBEsol": 10.4}]}, {"quantity": "the fall in the conductivity, as a mean over directions, at 300 K with 1e20 defects per cm³, in per cent", "methods_and_checks": ["Each value is from VASP's force constants in that method, our T-matrix for one defect, and phono3py's Boltzmann equation, with our own sum over the three lowest branches. HSE06 and PBEsol take part of their force constants from r²SCAN, so the three aren't independent. Scattering by free carriers is left out, and for dopants that give them the measured added resistivity is typically four times r²SCAN's. For other impurities r²SCAN's is typically off by a factor of 1.6, either way. Both missed our pass mark of 1.5. Defects nearly always lower the conductivity, so the tally of signs says little here."], "members": [{"member": "a charge of 0", "note": "It's rough in r²SCAN, for a reason that its own record gives.", "r²SCAN": 41.3}, {"member": "a charge of −2", "r²SCAN": 52.9, "HSE06": 52.2, "PBEsol": 46.7}]}]}